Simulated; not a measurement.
{"formula": "LiInS2", "space_group": "Pna2_1", "property": "relaxed structure and ground state", "method": {"name": "rev-vdW-DF2", "program": "VASP 6.6.1", "in_general": "The crystal is relaxed with density functional theory in VASP, a plane-wave PAW code, using rev-vdW-DF2, a nonlocal van der Waals functional, with spin. DFT starts from a learned potential's guess (PET-MAD or PET-OMat) where that lies near the starting structure, and from the starting structure too where the guess goes far. A few collinear magnetic orders are tried wherever a moment survives, and the relaxation keeps the starting symmetry unless such an order lowers it. All this is at 0 K, for perfectly ordered crystals, without zero-point energy, spin–orbit coupling or a Hubbard U. VASP gives the energies, forces and stresses, and our own optimiser moves the atoms and the cell, with the stress corrected for the finite cutoff."}, "structure": {"cell": {"a": 6.93, "b": 8.063, "c": 6.535}, "sites": [["Li", "4a", 0.0856, 0.1242, 0], ["In", "4a", 0.082, 0.6256, 0.0019], ["S", "4a", 0.0829, 0.6303, 0.3833], ["S", "4a", 0.081, 0.1205, 0.3719]], "relaxed_in": "rev-vdW-DF2", "starting_structure": "a measured one from the Crystallography Open Database", "before_relaxation": {"space_group": "Pna2_1", "cell": {"a": 6.887, "b": 8.05, "c": 6.474}, "sites": [["Li", "4a", 0.0912, 0.1121, 0], ["In", "4a", 0.0805, 0.6256, 0.0119], ["S", "4a", 0.0802, 0.6296, 0.3923], ["S", "4a", 0.0842, 0.1263, 0.3862]]}}, "values": {"volume_Å3_per_atom": 22.82, "density_g_per_cm3": 3.38, "formation_energy_eV_per_atom": -0.989, "band_gap_eV": 2.14, "least_direct_gap_eV": 2.14, "magnetic_order": "none"}, "measured": ["Measured at an unlisted temperature: a = 6.887 Å, b = 8.050 Å and c = 6.474 Å (Doklady Akademii Nauk SSSR 280, 398, 1985; COD 1508502). The relaxed volume is 1.7% larger. In the measured cell, the relaxed fractional coordinates put every atom within 0.12 Å of its measured place."], "notes_on_the_results": {"notes": ["Relaxed LiInS₂: space group Pna2_1, 16 atoms in the primitive cell, 22.82 Å³ per atom, 3.38 g/cm³", "Neighbours: Li has 4 S (2 at 2.42 and 2 at 2.43 Å) [LiS₄ tetrahedron]. In has 4 S (1 at 2.48 and 3 at 2.49 Å) [InS₄ tetrahedron]. S1 has 2 Li at 2.42 Å and 2 In at 2.48 and 2.49 Å. S2 has 2 Li at 2.43 Å and 2 In at 2.49 Å. The shortest Li–In distance is 3.99 Å.", "Formation energy: −0.989 eV per atom, from bcc Li (space group Im-3m), tetragonal In (space group I4/mmm) and orthorhombic S₈ (space group Fddd).", "Magnetism: no moments survive from a start with parallel spins.", "Band gap (rev-vdW-DF2): 2.14 eV, direct, at Γ."]}, "run_times": {"this_calculation": ["VASP, rev-vdW-DF2 single point, 2 runs (16 atoms): 1.7 min (3×3×3 k-mesh, spin-polarised, light settings) and 2.1 min (72 k-points) on 32 vCPUs (AMD EPYC).", "The learned potential PET-OMat, finite-difference Hessian to precondition DFT's relaxation (16 atoms): 13 s on 4 vCPUs (Intel Xeon).", "VASP, rev-vdW-DF2 relaxation (16 atoms, 3×3×3 k-mesh, 3 steps): 2.1 min on 32 vCPUs (AMD EPYC).", "VASP, rev-vdW-DF2 single point with band energies (16 atoms, 36 k-points, bands at 70 k-points): 2.9 min on 32 vCPUs (Intel Xeon).", "Together these used 4.7 vCPU-hours."]}}